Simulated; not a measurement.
{"formula": "NaVSi2O6", "space_group": "C2/c", "property": "infrared spectrum", "method": {"name": "r²SCAN+U (U = 1 eV on V), from the harmonic vibrations at Γ and the Born charges, with those charges from Berry phases, and with the electronic permittivity in HSE06", "program": "dft", "known_error": "In our tests of r²SCAN on 200 measured infrared and Raman lines of 41 crystals, half of the frequencies were within 1.6% and nine in ten within 7%, soft ones worst, but no intensity was compared with a measurement; none of those tests was on a magnet."}, "notes": ["In our tests HSE06's electronic permittivity was 5% below the measured one in MnO, and 7 to 25% below PBEsol+U's in four oxides.", "By symmetry, the optical modes are 14Ag + 16Bg, seen in Raman spectra alone; and 13Au + 14Bu, seen in infrared spectra alone.", "Only a few kinds of bond are examined in naming a mode's motion, so it may also stretch others.", "The lines are at their harmonic, transverse frequencies. Stability away from Γ wasn't calculated. Intensities are areas, averaged over directions and for a mole of the formula as it's written. A relative one has the largest as 100, and is null where symmetry forbids the line. Brackets give the direction of the field that is absorbed. Only the main shares of the kinetic energy are given.", "The remaining notes are on the crystal's structure and ground state.", "In our tests on oxides, the gap in r²SCAN with a U missed measured ones by 0.5 eV on average, and was about as often too wide as too narrow.", "r²SCAN+U can choose the wrong magnetic order, or give one to a crystal that really has none."], "caution": "Some of these results are doubtful; see the notes after them.", "structure": {"cell": {"a": 9.657, "b": 8.72, "c": 5.303, "beta": 106.69}, "sites": [["Na", "4e", 0, 0.199, 0.25], ["V", "4e", 0, 0.5935, 0.25], ["Si", "8f", 0.2078, 0.091, 0.7581], ["O", "8f", 0.1165, 0.4189, 0.1479], ["O", "8f", 0.1372, 0.2573, 0.6904], ["O", "8f", 0.1475, 0.01, 0.9852]], "relaxed_in": "r²SCAN+U (U = 1 eV on V)", "starting_structure": "a measured one from the Crystallography Open Database"}, "values": {"infrared_active_lines": 27, "strongest_line_cm-1": 1001, "its_intensity_km_per_mol": 1503, "total_intensity_km_per_mol": 8468, "highest_polar_longitudinal_frequency_cm-1": 1165, "lines": [{"frequency_cm-1": 118, "symmetry": "Bg", "relative_intensity": null, "raman_active": true, "kinetic_energy": "Na 78%"}, {"frequency_cm-1": 131, "symmetry": "Bu (⊥ b)", "relative_intensity": 3, "raman_active": false, "kinetic_energy": "Na 65%, O 26%"}, {"frequency_cm-1": 135, "symmetry": "Ag", "relative_intensity": null, "raman_active": true, "kinetic_energy": "O 72%, Si 23%"}, {"frequency_cm-1": 158, "symmetry": "Bu (⊥ b)", "relative_intensity": 0, "raman_active": false, "kinetic_energy": "O 65%, V 16%"}, {"frequency_cm-1": 159, "symmetry": "Bg", "relative_intensity": null, "raman_active": true, "kinetic_energy": "O 67%, Si 21%"}, {"frequency_cm-1": 183, "symmetry": "Bg", "relative_intensity": null, "raman_active": true, "kinetic_energy": "O 37%, V 33%, Na 17%"}, {"frequency_cm-1": 183, "symmetry": "Ag", "relative_intensity": null, "raman_active": true, "kinetic_energy": "Na 40%, O 30%, Si 23%"}, {"frequency_cm-1": 203, "symmetry": "Ag", "relative_intensity": null, "raman_active": true, "kinetic_energy": "O 69%, Si 28%"}, {"frequency_cm-1": 206, "symmetry": "Au (∥ b)", "relative_intensity": 5, "raman_active": false, "kinetic_energy": "O 52%, V 31%"}, {"frequency_cm-1": 223, "symmetry": "Bg", "relative_intensity": null, "raman_active": true, "kinetic_energy": "Na 67%, V 21%"}, {"frequency_cm-1": 223, "symmetry": "Ag", "relative_intensity": null, "raman_active": true, "kinetic_energy": "V 50%, Na 24%, O 15%"}, {"frequency_cm-1": 228, "symmetry": "Au (∥ b)", "relative_intensity": 6, "raman_active": false, "kinetic_energy": "Na 81%"}, {"frequency_cm-1": 242, "symmetry": "Bu (⊥ b)", "relative_intensity": 2, "raman_active": false, "kinetic_energy": "Na 46%, O 41%"}, {"frequency_cm-1": 258, "symmetry": "Bu (⊥ b)", "relative_intensity": 2, "raman_active": false, "kinetic_energy": "Na 48%, O 45%"}, {"frequency_cm-1": 279, "symmetry": "Bg", "relative_intensity": null, "raman_active": true, "kinetic_energy": "O 48%, V 41%"}, {"frequency_cm-1": 282, "symmetry": "Bu (⊥ b)", "relative_intensity": 18, "raman_active": false, "kinetic_energy": "O 47%, V 36%"}, {"frequency_cm-1": 285, "symmetry": "Ag", "relative_intensity": null, "raman_active": true, "kinetic_energy": "O 49%, Na 31%"}, {"frequency_cm-1": 294, "symmetry": "Au (∥ b)", "relative_intensity": 0, "raman_active": false, "kinetic_energy": "O 86%"}, {"frequency_cm-1": 302, "symmetry": "Bu (⊥ b)", "relative_intensity": 13, "raman_active": false, "kinetic_energy": "O 56%, V 26%"}, {"frequency_cm-1": 312, "symmetry": "Bg", "relative_intensity": null, "raman_active": true, "kinetic_energy": "O 72%"}, {"frequency_cm-1": 321, "symmetry": "Au (∥ b)", "relative_intensity": 0, "raman_active": false, "kinetic_energy": "O 79%"}, {"frequency_cm-1": 322, "symmetry": "Bg", "relative_intensity": null, "raman_active": true, "kinetic_energy": "O 47%, V 42%"}, {"frequency_cm-1": 338, "symmetry": "Ag", "relative_intensity": null, "raman_active": true, "kinetic_energy": "O 88%"}, {"frequency_cm-1": 354, "symmetry": "Bg", "relative_intensity": null, "raman_active": true, "kinetic_energy": "O 73%, Si 19%"}, {"frequency_cm-1": 363, "symmetry": "Bg", "relative_intensity": null, "raman_active": true, "kinetic_energy": "O 82%, V 15%"}, {"frequency_cm-1": 384, "symmetry": "Ag", "relative_intensity": null, "raman_active": true, "kinetic_energy": "O 74%"}, {"frequency_cm-1": 384, "symmetry": "Au (∥ b)", "relative_intensity": 5, "raman_active": false, "kinetic_energy": "O 73%, Si 24%"}, {"frequency_cm-1": 386, "symmetry": "Bu (⊥ b)", "relative_intensity": 5, "raman_active": false, "kinetic_energy": "O 77%, Si 20%"}, {"frequency_cm-1": 396, "symmetry": "Au (∥ b)", "relative_intensity": 17, "raman_active": false, "kinetic_energy": "O 85%"}, {"frequency_cm-1": 397, "symmetry": "Ag", "relative_intensity": null, "raman_active": true, "kinetic_energy": "O 92%"}, {"frequency_cm-1": 407, "symmetry": "Bu (⊥ b)", "relative_intensity": 16, "raman_active": false, "kinetic_energy": "O 74%, V 22%"}, {"frequency_cm-1": 472, "symmetry": "Bg", "relative_intensity": null, "raman_active": true, "kinetic_energy": "O 47%, Si 30%, V 23%"}, {"frequency_cm-1": 477, "symmetry": "Bu (⊥ b)", "relative_intensity": 62, "raman_active": false, "kinetic_energy": "O 75%"}, {"frequency_cm-1": 481, "symmetry": "Au (∥ b)", "relative_intensity": 26, "raman_active": false, "kinetic_energy": "O 68%, Si 26%"}, {"frequency_cm-1": 503, "symmetry": "Ag", "relative_intensity": null, "raman_active": true, "kinetic_energy": "O 84%, Si 16%"}, {"frequency_cm-1": 503, "symmetry": "Au (∥ b)", "relative_intensity": 1, "raman_active": false, "kinetic_energy": "O 61%, Si 29%"}, {"frequency_cm-1": 522, "symmetry": "Bg", "relative_intensity": null, "raman_active": true, "kinetic_energy": "O 99%"}, {"frequency_cm-1": 546, "symmetry": "Au (∥ b)", "relative_intensity": 17, "raman_active": false, "kinetic_energy": "O 95%"}, {"frequency_cm-1": 550, "symmetry": "Bu (⊥ b)", "relative_intensity": 9, "raman_active": false, "kinetic_energy": "O 49%, Si 33%, V 18%"}, {"frequency_cm-1": 551, "symmetry": "Ag", "relative_intensity": null, "raman_active": true, "kinetic_energy": "O 53%, Si 38%"}, {"frequency_cm-1": 563, "symmetry": "Bg", "relative_intensity": null, "raman_active": true, "kinetic_energy": "O 67%, Si 26%"}, {"frequency_cm-1": 637, "symmetry": "Bu (⊥ b)", "relative_intensity": 13, "raman_active": false, "kinetic_energy": "O 58%, Si 39%"}, {"frequency_cm-1": 674, "symmetry": "Ag", "relative_intensity": null, "raman_active": true, "kinetic_energy": "O 65%, Si 35%"}, {"frequency_cm-1": 733, "symmetry": "Au (∥ b)", "relative_intensity": 1, "raman_active": false, "kinetic_energy": "Si 86%", "motion": "stretches Si–O"}, {"frequency_cm-1": 758, "symmetry": "Bg", "relative_intensity": null, "raman_active": true, "kinetic_energy": "Si 83%, O 16%", "motion": "stretches Si–O"}, {"frequency_cm-1": 870, "symmetry": "Bg", "relative_intensity": null, "raman_active": true, "kinetic_energy": "O 78%, Si 22%", "motion": "stretches Si–O"}, {"frequency_cm-1": 890, "symmetry": "Au (∥ b)", "relative_intensity": 3, "raman_active": false, "kinetic_energy": "O 77%, Si 22%", "motion": "stretches Si–O"}, {"frequency_cm-1": 901, "symmetry": "Bu (⊥ b)", "relative_intensity": 99, "raman_active": false, "kinetic_energy": "O 62%, Si 38%", "motion": "stretches Si–O"}, {"frequency_cm-1": 955, "symmetry": "Ag", "relative_intensity": null, "raman_active": true, "kinetic_energy": "O 61%, Si 39%", "motion": "stretches Si–O"}, {"frequency_cm-1": 960, "symmetry": "Bu (⊥ b)", "relative_intensity": 85, "raman_active": false, "kinetic_energy": "O 76%, Si 24%", "motion": "stretches Si–O"}, {"frequency_cm-1": 965, "symmetry": "Ag", "relative_intensity": null, "raman_active": true, "kinetic_energy": "O 74%, Si 26%", "motion": "stretches Si–O"}, {"frequency_cm-1": 975, "symmetry": "Bg", "relative_intensity": null, "raman_active": true, "kinetic_energy": "O 60%, Si 40%", "motion": "stretches Si–O"}, {"frequency_cm-1": 1001, "symmetry": "Au (∥ b)", "relative_intensity": 100, "raman_active": false, "kinetic_energy": "O 65%, Si 35%", "motion": "stretches Si–O"}, {"frequency_cm-1": 1008, "symmetry": "Bu (⊥ b)", "relative_intensity": 31, "raman_active": false, "kinetic_energy": "O 66%, Si 33%", "motion": "stretches Si–O"}, {"frequency_cm-1": 1028, "symmetry": "Ag", "relative_intensity": null, "raman_active": true, "kinetic_energy": "O 73%, Si 27%", "motion": "stretches Si–O"}, {"frequency_cm-1": 1039, "symmetry": "Au (∥ b)", "relative_intensity": 23, "raman_active": false, "kinetic_energy": "O 89%", "motion": "stretches Si–O"}, {"frequency_cm-1": 1045, "symmetry": "Bg", "relative_intensity": null, "raman_active": true, "kinetic_energy": "O 88%", "motion": "stretches Si–O"}]}, "ground_state": {"method": "r²SCAN+U", "program": "dft", "energy_above_hull_meV_per_atom": 0, "magnetic_order": "antiferromagnetic"}, "notes_on_the_results": {"notes": ["The second strongest line, at 901 cm⁻¹, is 99% as strong as the strongest, so a small error could make them change places.", "The Born charges, as means over directions and each element's atoms, are 1.10 for Na, 3.49 for V, 3.55 for Si and −1.95 for O. A line's dipole needn't follow from the mean Born charges, since their principal values run from 2.92 to 4.28 for Si and from −3.54 to −1.18 for O."]}, "run_times": {"this_property": ["r²SCAN+U finite-difference Γ-point phonons with their ground state (20 atoms, 75 k-points, spin-polarised): 12 min on 16 vCPUs (AMD EPYC).", "r²SCAN+U single point with Berry-phase polarisation, 31 runs (20 atoms, 150 k-points, spin-polarised): 22 to 56 s each on 16 vCPUs (AMD EPYC), summing to 19 min.", "HSE06 single point (20 atoms, 24 k-points, spin-polarised): 4.5 min on 16 vCPUs (AMD EPYC).", "HSE06 DFPT permittivity and Born charges with their ground state (20 atoms, 24 k-points, further k-points of its own for the field's response, spin-polarised): 3.9 min on 32 vCPUs (AMD EPYC).", "Together these used 11 vCPU-hours."]}}